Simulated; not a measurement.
{"material": "amorphous In₅₁Sn₃₆Ga₁₃ oxide", "family": "amorphous oxide semiconductors", "design": {"base": "In", "second": "Ga", "second_percent": 13, "third": "Sn", "third_percent": 36, "fourth": null, "fourth_percent": 0}, "nominal_atomic_percent": {"Ga": 4.85, "In": 19.03, "O": 62.69, "Sn": 13.43}, "method": "One cell of this glass, which learned potentials quenched from the melt and DFT then relaxed. One cell's values scatter about the glass's. Springs kept the hot anions from pairing. So fast a quench leaves more disorder than a real glass has, and the composition may really crystallise or unmix. VASP then calculated the cells in r²SCAN+rVV10 at one k-point, without spin. A cell counts as relaxed if no force is over 0.15 eV/Å. A learned potential proposes how the ions follow a strain or a field, and directions in which it slides are pinned. That can leave one cell's modulus a fifth too high. The moduli are Voigt's averages, an upper bound. Neighbours are counted within 1.32 times the cation's usual distance to its three nearest anions, and their means are over the cations. The mean bond length averages each kind of bond's median. The formation energy is from the elements' crystals and molecules, whose runs had their own cutoff and k-meshes, with no correction. The electrons' responses are plain r²SCAN's. The spectrum is of independent electrons on a finer mesh, with the empty bands raised by HSE06's shift. Tauc's line is fitted where α is 30,000 to 200,000 per cm, and no gap is given where it ends well below the cells' lowest transitions. The index is at 633 nm, from ε∞ in a finite field, with that spectrum's dispersion.", "check_against_measurements": {"summary": "Against measurements on dense films and bulk glasses of oxides and oxynitrides, this method's mean error, and its root-mean-square error in a change, were: density 1% low and 5% (45 cases); Young's modulus 18% low and 21% (29 cases); index 1% high and 3% (34 cases); dielectric constant κ 3% low and 37% (76 cases); Tauc gap 13% low and 23% (31 cases, and 1 with no value). Over amorphous materials of all sorts, they were 1% high and 2% for 50 bond lengths, and 1% high and 13% for 53 coordination numbers. No formation energy or thermal conductivity was compared.", "properties": {"density": {"bar": "met", "least_change_taken_as_resolved": "12%"}, "Young's modulus": {"bar": "missed, with an error in a change of 21% (23% among films), against a bar of 11% and 64% for predicting no change", "least_change_taken_as_resolved": "26%"}, "refractive index": {"bar": "missed, with an error in a change of 4.1% among films, against a bar of 3.5% and 19% for predicting no change", "least_change_taken_as_resolved": "7%"}, "dielectric constant κ": {"bar": "missed, with an error in a change of 37% (45% among films), against a bar of 15% and 90% for predicting no change", "least_change_taken_as_resolved": "57%"}, "mean bond length": {"bar": "missed, with an error in a change of 2.7% among films, against a bar of 2% and 22% for predicting no change", "least_change_taken_as_resolved": "4%"}, "mean coordination number": {"bar": "missed, with an error in a change of 13% (15% among films), against a bar of 10% and 69% for predicting no change", "least_change_taken_as_resolved": "17%"}}}, "atoms_in_the_cell": {"Ga": 4, "In": 20, "O": 64, "Sn": 14}, "density_g_per_cm3": 6.635, "youngs_modulus_gpa": 114.805, "mean_coordination": 5.658, "mean_bond_length_angstrom": 2.102, "formation_energy_ev_per_atom": -1.797, "bulk_modulus_gpa": 110.899, "shear_modulus_gpa": 43.242, "failures": [], "structure_from_the_learned_potential": {"cubic_cell_side_angstrom": 10.968, "positions_angstrom": {"Ga": [[10.645, 3.546, 1.171], [8.69, 8.005, 9.748], [10.121, 4.529, 6.479], [3.241, 1.557, 3.463]], "In": [[2.962, 4.048, 6.126], [5.454, 4.299, 3.5], [8.061, 2.0, 6.406], [10.096, 0.763, 2.008], [9.158, 9.974, 4.489], [6.506, 5.585, 0.224], [5.276, 3.154, 8.946], [6.881, 7.389, 3.69], [2.17, 1.111, 8.444], [8.822, 4.798, 9.124], [4.793, 0.904, 6.509], [4.397, 7.485, 1.532], [8.52, 3.819, 3.454], [4.241, 9.514, 8.798], [7.071, 2.445, 0.665], [0.747, 5.543, 3.689], [2.162, 9.341, 2.713], [7.096, 9.502, 1.38], [3.815, 6.866, 5.197], [0.887, 4.17, 8.939]], "O": [[2.202, 5.572, 9.797], [10.646, 4.805, 10.753], [4.674, 3.778, 10.878], [2.96, 1.199, 1.493], [8.731, 0.72, 8.049], [5.872, 10.292, 7.53], [3.975, 3.149, 2.654], [6.558, 7.425, 1.518], [8.309, 10.875, 2.584], [5.916, 7.327, 5.668], [5.401, 5.079, 8.21], [2.329, 7.238, 1.826], [10.048, 8.231, 8.52], [0.547, 10.809, 9.342], [6.998, 2.562, 4.177], [0.863, 0.631, 6.673], [4.895, 6.436, 3.339], [3.352, 0.057, 9.839], [4.73, 0.942, 4.471], [4.741, 6.548, 10.671], [8.3, 0.77, 10.657], [10.954, 9.042, 5.07], [5.03, 4.466, 5.547], [8.156, 4.098, 7.064], [2.522, 5.376, 4.517], [5.09, 7.82, 8.114], [3.872, 9.531, 1.571], [7.623, 0.212, 5.359], [10.446, 5.582, 7.98], [8.805, 8.237, 3.2], [10.593, 3.911, 3.071], [0.909, 3.604, 6.755], [0.222, 9.813, 2.049], [3.616, 2.437, 7.472], [9.699, 3.016, 5.425], [8.515, 8.595, 6.016], [5.847, 9.901, 10.632], [6.824, 4.306, 1.887], [7.435, 5.39, 4.468], [8.936, 2.678, 1.674], [2.127, 2.713, 9.842], [3.049, 6.002, 7.065], [7.75, 6.612, 7.58], [2.764, 8.187, 9.501], [3.206, 10.525, 7.107], [7.219, 3.84, 10.049], [5.719, 1.421, 10.115], [1.2, 8.466, 7.198], [7.61, 9.163, 8.878], [10.411, 6.034, 5.361], [1.605, 4.302, 1.426], [2.751, 8.538, 4.632], [10.357, 0.818, 4.077], [8.281, 6.379, 10.383], [8.868, 9.028, 0.335], [6.315, 1.907, 7.553], [5.942, 0.97, 1.757], [0.274, 7.841, 10.863], [10.109, 2.963, 8.837], [2.219, 2.614, 4.635], [6.231, 9.507, 3.344], [2.116, 0.054, 4.018], [0.028, 1.775, 0.443], [10.778, 6.427, 2.065]], "Sn": [[9.989, 1.169, 9.631], [1.743, 9.896, 5.771], [3.868, 6.383, 8.858], [6.844, 8.393, 7.186], [10.079, 8.221, 1.67], [0.898, 8.809, 9.187], [0.474, 1.982, 5.267], [3.054, 3.12, 0.755], [6.571, 0.573, 3.668], [6.623, 5.351, 6.475], [7.035, 0.165, 9.093], [1.209, 6.137, 0.51], [10.288, 7.688, 6.548], [4.478, 0.193, 0.523]]}}, "structure_relaxed_by_dft": {"cubic_cell_side_angstrom": 10.96, "positions_angstrom": {"Ga": [[10.641, 3.54, 1.169], [8.681, 7.995, 9.739], [10.104, 4.531, 6.466], [3.239, 1.558, 3.451]], "In": [[2.962, 4.047, 6.126], [5.445, 4.296, 3.5], [8.064, 1.99, 6.409], [10.083, 0.762, 2.01], [9.15, 9.955, 4.485], [6.506, 5.583, 0.236], [5.275, 3.155, 8.939], [6.881, 7.377, 3.687], [2.163, 1.124, 8.435], [8.815, 4.801, 9.122], [4.79, 0.909, 6.502], [4.394, 7.485, 1.536], [8.519, 3.812, 3.457], [4.231, 9.508, 8.784], [7.062, 2.445, 0.672], [0.761, 5.53, 3.674], [2.152, 9.334, 2.717], [7.083, 9.497, 1.371], [3.812, 6.866, 5.196], [0.891, 4.183, 8.92]], "O": [[2.211, 5.567, 9.798], [10.643, 4.802, 10.741], [4.682, 3.775, 10.876], [2.951, 1.2, 1.483], [8.737, 0.707, 8.042], [5.865, 10.289, 7.518], [3.969, 3.156, 2.643], [6.56, 7.418, 1.518], [8.298, 10.867, 2.589], [5.915, 7.318, 5.663], [5.393, 5.077, 8.199], [2.322, 7.23, 1.83], [10.047, 8.236, 8.512], [0.541, 10.807, 9.335], [6.988, 2.555, 4.169], [0.862, 0.643, 6.667], [4.889, 6.427, 3.338], [3.333, 0.058, 9.826], [4.727, 0.942, 4.463], [4.74, 6.542, 10.669], [8.29, 0.772, 10.65], [10.951, 9.035, 5.071], [5.029, 4.45, 5.548], [8.153, 4.096, 7.069], [2.526, 5.374, 4.522], [5.078, 7.814, 8.088], [3.861, 9.529, 1.569], [7.617, 0.204, 5.363], [10.438, 5.598, 7.971], [8.802, 8.217, 3.198], [10.603, 3.883, 3.081], [0.905, 3.606, 6.743], [0.211, 9.803, 2.051], [3.618, 2.441, 7.469], [9.68, 3.009, 5.411], [8.514, 8.57, 6.009], [5.831, 9.88, 10.612], [6.827, 4.305, 1.896], [7.446, 5.387, 4.482], [8.93, 2.677, 1.67], [2.125, 2.725, 9.837], [3.035, 5.996, 7.068], [7.736, 6.606, 7.605], [2.762, 8.183, 9.501], [3.205, 10.524, 7.095], [7.217, 3.834, 10.046], [5.703, 1.414, 10.103], [1.212, 8.469, 7.201], [7.601, 9.163, 8.868], [10.418, 6.035, 5.348], [1.608, 4.307, 1.433], [2.758, 8.54, 4.632], [10.35, 0.81, 4.074], [8.289, 6.371, 10.4], [8.862, 9.034, 0.33], [6.318, 1.906, 7.551], [5.934, 0.957, 1.751], [0.276, 7.839, 10.855], [10.105, 2.965, 8.825], [2.22, 2.621, 4.629], [6.222, 9.492, 3.351], [2.112, 0.06, 4.013], [0.038, 1.765, 0.443], [10.762, 6.41, 2.062]], "Sn": [[9.982, 1.174, 9.626], [1.742, 9.898, 5.767], [3.868, 6.382, 8.855], [6.84, 8.39, 7.175], [10.066, 8.208, 1.661], [0.901, 8.814, 9.185], [0.471, 1.989, 5.251], [3.051, 3.125, 0.749], [6.567, 0.566, 3.668], [6.62, 5.346, 6.476], [7.028, 0.167, 9.083], [1.207, 6.134, 0.507], [10.297, 7.679, 6.549], [4.465, 0.19, 0.511]]}}, "run_times": ["melt and quench on the learned potential PET-MAD-S 1.6 (with VASP's single points, to correct its pressure), 6 runs (99 to 102 atoms): 2,735 to 3,788 s each on 16 vCPUs (AMD EPYC, Intel Xeon).", "r²SCAN+rVV10 relaxation in VASP, 6 runs (99 to 102 atoms): 925 to 4,494 s each on 16 vCPUs (AMD EPYC, Intel Xeon).", "r²SCAN response to a field in VASP, 4 runs (99 to 102 atoms): 2,077 to 3,892 s each on 16 vCPUs (AMD EPYC, Intel Xeon).", "r²SCAN+rVV10 force constants in VASP, 4 runs (99 to 102 atoms): 1,473 to 4,511 s each on 16 vCPUs (AMD EPYC, Intel Xeon).", "r²SCAN+rVV10 elastic constants in VASP, 6 runs (99 to 102 atoms): 2,316 to 4,194 s each on 16 vCPUs (AMD EPYC, Intel Xeon).", "HSE06 levels in VASP, 4 runs (99 to 102 atoms): 216 to 376 s each on 16 vCPUs (AMD EPYC, Intel Xeon).", "r²SCAN optical spectrum in VASP, 4 runs (99 to 102 atoms): 1,382 to 2,943 s each on 16 vCPUs (AMD EPYC, Intel Xeon)."]}